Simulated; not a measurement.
{"title": "Co-reactant's ligand exchange, on amorphous InGaZnO₄ with 6.9 OH per nm²: first ZnEt₂ binds at O–H and loses Et as C₂H₆; and in this step H₂O replaces the grafted group's Et with OH, releasing C₂H₆", "sort": "co-reactant's ligand exchange", "process": "Steps of this sort occur in a co-reactant's half-cycle of atomic layer deposition. These molecules and this surface are one of many combinations that were calculated for comparison, and need not be a working process.", "equation": "O–ZnEt* + H₂O → O–Zn(OH)* + C₂H₆", "notation": "A star marks what is bound to the surface. The atoms before a grafted atom count the surface's hydrogens that its ligands have taken, and it may be bonded to more. Et is ethyl.", "surface": "amorphous InGaZnO₄ with 6.9 OH per nm², carrying the product of O–H* + ZnEt₂ → O–ZnEt* + C₂H₆. Its Zn atom is bonded to two O of the face's own", "molecules": ["ZnEt₂, diethylzinc (DEZ)", "H₂O, water", "C₂H₆, ethane"], "series": [{"series": "on several surfaces: first ZnEt₂ binds at X–H and loses Et as C₂H₆; and in this step H₂O replaces the grafted group's Et with OH, releasing C₂H₆", "what_changes": "the surface", "here": "amorphous InGaZnO₄ with 6.9 OH per nm²"}, {"series": "on amorphous InGaZnO₄ with 6.9 OH per nm²: first ZnL₂ binds at O–H and loses L as HL; and in this step H₂O replaces the grafted group's L with OH, releasing HL", "what_changes": "the ligand L", "here": "Et"}], "method": {"slab": "The slab was cut from a glass that the learned potential PET-MAD-S 1.6 quenched from the melt, and that r²SCAN+rVV10 relaxed to zero stress. Its lower part is held, and carries three split water molecules. That potential placed the water, and annealed the slab, and r²SCAN+rVV10 then chose among several forms. This is one patch of 1.2 nm² of one glass, whose sites differ from each other and from other patches'. For this record DFT relaxed all but the 49 held atoms of the slab's 112 (Ga₁₂In₁₂Zn₁₃C₂H₁₈O₅₅), in a periodic cell of 10.83 by 10.76 Å at 88° (1.16 nm²) that is 27.5 Å high.", "dft": "Plane-wave PAW DFT in our DFT code, with a cutoff of 540 eV (around which the plane waves fade out), the Γ point alone, Gaussian smearing of 0.01 eV and a dipole correction. Each gas is one molecule in a box, at the same cutoff. Structures were converged on r²SCAN+rVV10's own forces, to 0.03 eV/Å unless a doubt says otherwise, by our optimiser, in which a learned potential only chooses the next point. Each energy is then a single point with a search for lower electronic states, magnetic ones included. The values in HSE06-D3(BJ), rev-vdW-DF2, RPBE and ωB97M-V are such single points on r²SCAN+rVV10's structures, and not those methods' own minima or saddles. RPBE has no dispersion term, so can put a state that dispersion binds, as it does a large adsorbed molecule, far too high.", "search": "Paths were searched with the potential PET-MAD (PET-MAD-S 1.6, learned from r²SCAN without spin), with D3(BJ) added. From 2 choices of reacting atoms it relaxed 190 poses with the bonds half made, tried to climb from 32 of them to saddles, and drove the bonds from 20 other starts, and found 51 paths, repeats included. The choices were of these sorts: at the grafted Zn, with the molecule's hydrogen going straight to the Et; at the grafted Zn, with the molecule's proton passed on by an OH bonded to one Ga. A second learned potential made 175 further searches for saddles and relaxed 200 poses of the adsorbed gas. 10 of the lowest paths were then tried in DFT. The record gives one that runs downhill from the gas if there is one, and otherwise the lowest, preferring those without side reactions. Each saddle has a negative curvature in DFT, and was followed down on both sides. A lower path, or another reaction altogether, may exist. Any barrier between the gas and the path's start wasn't searched for in DFT.", "zero_point_terms": "They are harmonic, from the vibrations of 16 atoms at and around the reacting bonds, with all the others held. Each is for r²SCAN+rVV10's own states, and needn't suit a method whose value is between others.", "warnings": "The optimiser's points go through the program's interface for dynamics, which can warn of a trajectory's energy whenever the search jumps to an unrelated structure. A real change of electronic state at a given structure shows against its single point, and is then listed as a doubt."}, "known_errors": ["This sort of step missed our check against measurements. Against 4 measured apparent activation energies, of silanes with silica's OH and of water with Al–CH₃, with zero-point terms added, r²SCAN+rVV10 was off by 0.27 eV on average (31% of their mean size), and too low in 2. On the same structures the error was 0.26 eV (30%) in HSE06-D3(BJ), 0.28 eV (33%) in rev-vdW-DF2, 0.48 eV (56%) in RPBE. Of 5 differences over 0.3 eV between those cases, r²SCAN+rVV10 had the right sign in 3, and was off by 0.45 eV (55%) on average. One reference was measured in supercritical CO₂, and one is our slope through two measured rates. No barrier of a metal precursor, or on a nitride, was checked. As a rough test of energies, one molecule's ligand exchanges in r²SCAN+rVV10 released this share of a whole cycle's measured heat, which includes the film's condensation: 72% for Al₂O₃.", "In 97 random steps of this kind, searched with one potential, a second search with twice the tries found a path more than 0.1 eV lower, or one with no barrier, in 16, where barriers averaged 0.9 eV. Three slower ones hadn't ended, and neither search can find a mechanism that wasn't among its routes.", "On our structures, mostly of non-metals, VASP's single points repeated 133 of r²SCAN+rVV10's barriers to 0.008 eV on average (1% of their mean size), and 159 reaction energies to 0.012 eV (1%). A finer k-mesh moved such values by under 0.01 eV on average (under 1%), and by 0.17 eV at most.", "Energies are electronic ones, extrapolated to no smearing, with no zero-point, thermal or entropy terms and no spin–orbit coupling. They hold for this slab and coverage, and the slab's size wasn't varied for this case."], "doubts": ["Some of these results are doubtful; see the notes after them."], "reacting_bonds": {"site_and_mechanism": "at the grafted Zn, with the molecule's proton passed on by an OH bonded to one Ga", "bonds_to_form": ["Zn105–O113", "H114–O66", "H101–C107"], "bonds_to_break": ["O113–H114", "O66–H101", "Zn105–C107"]}, "outcome": "Two saddles were found on the path.", "values": [{"quantity": "barrier", "definition": "The energy of saddle 2 less that of the adsorbed complex. It's the path's largest rise from a minimum to a later saddle. The path itself starts 0.12 eV above the latter, and no barrier between those two was calculated.", "eV": {"r²SCAN+rVV10": 1.25, "HSE06-D3(BJ)": 1.47, "rev-vdW-DF2": 1.43, "RPBE": 1.86, "ωB97M-V": 1.42}, "agreement": "The slab's 4 methods with dispersion span 0.22 eV, or 18% of r²SCAN+rVV10's value.", "zero_point_term_to_add_eV": {"r²SCAN+rVV10": -0.12}}, {"quantity": "saddle's energy from the gas", "definition": "The energy of saddle 2 less that of the reactants apart. It's negative where the saddle lies below the gas's level.", "eV": {"r²SCAN+rVV10": 0.22, "HSE06-D3(BJ)": 0.57, "rev-vdW-DF2": 0.59, "RPBE": 1.65, "ωB97M-V": 0.49}, "agreement": "The slab's 4 methods with dispersion agree on the sign, and span 0.37 eV, or 168% of r²SCAN+rVV10's value. RPBE, without dispersion, has the same sign as r²SCAN+rVV10.", "zero_point_term_to_add_eV": {"r²SCAN+rVV10": 0.0}}, {"quantity": "reverse barrier", "definition": "The energy of saddle 2 less that of the path's end. It's the largest such rise on the way back from the path's end.", "eV": {"r²SCAN+rVV10": 1.03, "HSE06-D3(BJ)": 1.08, "rev-vdW-DF2": 1.01, "RPBE": 1.2, "ωB97M-V": 1.21}, "agreement": "The slab's 4 methods with dispersion span 0.20 eV, or 19% of r²SCAN+rVV10's value.", "zero_point_term_to_add_eV": {"r²SCAN+rVV10": -0.12}}, {"quantity": "adsorption energy", "definition": "The energy of the adsorbed complex less that of the reactants apart. It's negative where the gas binds, before it reacts. Only places near the reacting sites were searched.", "eV": {"r²SCAN+rVV10": -1.03, "HSE06-D3(BJ)": -0.9, "rev-vdW-DF2": -0.84, "RPBE": -0.21, "ωB97M-V": -0.94}, "agreement": "The slab's 4 methods with dispersion agree on the sign, and span 0.19 eV, or 18% of r²SCAN+rVV10's value. RPBE, without dispersion, has the same sign as r²SCAN+rVV10.", "zero_point_term_to_add_eV": {"r²SCAN+rVV10": 0.13}}, {"quantity": "reaction energy", "definition": "The energy of the products apart less that of the reactants apart. It's negative where the step releases energy. The surface after was relaxed from this path's end, and may not be in its lowest form.", "eV": {"r²SCAN+rVV10": -0.37, "HSE06-D3(BJ)": -0.13, "rev-vdW-DF2": -0.14, "RPBE": 0.34, "ωB97M-V": -0.35}, "agreement": "The slab's 4 methods with dispersion agree on the sign, and span 0.24 eV, or 65% of r²SCAN+rVV10's value. RPBE, without dispersion, has the opposite sign to r²SCAN+rVV10.", "zero_point_term_to_add_eV": {"r²SCAN+rVV10": 0.09}}, {"quantity": "reaction energy to the lowest product found", "definition": "The same equation's energy, to the lowest product of a separate search over sites and conformers, which a learned potential proposed and DFT relaxed. No path to that product was calculated. This case's series take this value. Its route or site, before it relaxed: at the grafted Zn, with the molecule's proton passed on by an OH bonded to one Ga. In it O66 is bonded to H114 and Ga81; Zn105 is bonded to O82, O113, O79 and O74; O113 is bonded to H115, Zn105 and Zn62; H114 is bonded to O66.", "eV": {"r²SCAN+rVV10": -0.99, "HSE06-D3(BJ)": -1.01, "rev-vdW-DF2": -0.8, "RPBE": -0.8, "ωB97M-V": -0.9}, "agreement": "The slab's 4 methods with dispersion agree on the sign, and span 0.21 eV, or 21% of r²SCAN+rVV10's value. RPBE, without dispersion, has the same sign as r²SCAN+rVV10."}, {"quantity": "reaction energy before anything leaves", "definition": "The energy of the path's end less that of the reactants apart.", "eV": {"r²SCAN+rVV10": -0.82, "HSE06-D3(BJ)": -0.51, "rev-vdW-DF2": -0.42, "RPBE": 0.45, "ωB97M-V": -0.72}, "agreement": "The slab's 4 methods with dispersion agree on the sign, and span 0.40 eV, or 49% of r²SCAN+rVV10's value. RPBE, without dispersion, has the opposite sign to r²SCAN+rVV10.", "zero_point_term_to_add_eV": {"r²SCAN+rVV10": 0.12}}, {"quantity": "desorption energy of what leaves", "definition": "The energy of the products apart less that of the path's end. It includes the surface's relaxation afterwards, and no barrier to it was searched for.", "eV": {"r²SCAN+rVV10": 0.44, "HSE06-D3(BJ)": 0.38, "rev-vdW-DF2": 0.28, "RPBE": -0.11, "ωB97M-V": 0.38}, "agreement": "The slab's 4 methods with dispersion agree on the sign, and span 0.16 eV, or 36% of r²SCAN+rVV10's value. RPBE, without dispersion, has the opposite sign to r²SCAN+rVV10.", "zero_point_term_to_add_eV": {"r²SCAN+rVV10": -0.04}}], "rate_constants": {"about": "log₁₀ of rates in s⁻¹ over one saddle at one site, by harmonic transition-state theory. Each takes its method's energies, and r²SCAN+rVV10's quantum vibrations of the atoms that the zero-point terms cover, with those under 50 cm⁻¹ raised to that. The spread is that of the methods with dispersion. It isn't the whole error, since tunnelling, other paths, anharmonic motion and the other atoms' entropy are left out. None is given where a barrier is too low for the theory, or from a molecule that the method binds by under 3kT. They haven't been checked against measurements, and aren't rates of growth or etching.", "tables": [{"of": "From the gas over saddle 2. It's for a free site and an ideal gas at 1 Torr, and holds while adsorbed molecules mostly desorb again. None is given where they would mostly fill the site.", "rates": [{"celsius": 100, "log10_per_second": {"r²SCAN+rVV10": null, "HSE06-D3(BJ)": -6.7, "rev-vdW-DF2": -6.9, "RPBE": -21.3, "ωB97M-V": null}}, {"celsius": 200, "log10_per_second": {"r²SCAN+rVV10": -1.5, "HSE06-D3(BJ)": -5.2, "rev-vdW-DF2": -5.4, "RPBE": -16.8, "ωB97M-V": -4.4}, "spread_in_decades": 3.9}, {"celsius": 300, "log10_per_second": {"r²SCAN+rVV10": -1.2, "HSE06-D3(BJ)": -4.3, "rev-vdW-DF2": -4.4, "RPBE": -13.8, "ωB97M-V": -3.6}, "spread_in_decades": 3.2}, {"celsius": 400, "log10_per_second": {"r²SCAN+rVV10": -1.0, "HSE06-D3(BJ)": -3.6, "rev-vdW-DF2": -3.7, "RPBE": -11.7, "ωB97M-V": -3.0}, "spread_in_decades": 2.7}]}, {"of": "From the adsorbed complex over saddle 2. The molecule can desorb instead, so this doesn't rank gases by how readily they react.", "rates": [{"celsius": 100, "log10_per_second": {"r²SCAN+rVV10": -3.4, "HSE06-D3(BJ)": -6.3, "rev-vdW-DF2": -5.8, "RPBE": null, "ωB97M-V": -5.7}, "spread_in_decades": 2.9}, {"celsius": 200, "log10_per_second": {"r²SCAN+rVV10": -0.2, "HSE06-D3(BJ)": -2.5, "rev-vdW-DF2": -2.1, "RPBE": null, "ωB97M-V": -2.0}, "spread_in_decades": 2.3}, {"celsius": 300, "log10_per_second": {"r²SCAN+rVV10": 1.9, "HSE06-D3(BJ)": 0.0, "rev-vdW-DF2": 0.4, "RPBE": null, "ωB97M-V": 0.4}, "spread_in_decades": 1.9}, {"celsius": 400, "log10_per_second": {"r²SCAN+rVV10": 3.4, "HSE06-D3(BJ)": 1.8, "rev-vdW-DF2": 2.1, "RPBE": null, "ωB97M-V": 2.1}, "spread_in_decades": 1.6}]}, {"of": "Backwards from the path's end over saddle 2. The molecule can desorb instead, so this doesn't rank gases by how readily they react.", "rates": [{"celsius": 100, "log10_per_second": {"r²SCAN+rVV10": -0.8, "HSE06-D3(BJ)": -1.4, "rev-vdW-DF2": -0.4, "RPBE": null, "ωB97M-V": -3.2}, "spread_in_decades": 2.8}, {"celsius": 200, "log10_per_second": {"r²SCAN+rVV10": 1.8, "HSE06-D3(BJ)": 1.3, "rev-vdW-DF2": 2.1, "RPBE": null, "ωB97M-V": -0.1}, "spread_in_decades": 2.2}, {"celsius": 300, "log10_per_second": {"r²SCAN+rVV10": 3.4, "HSE06-D3(BJ)": 3.0, "rev-vdW-DF2": 3.7, "RPBE": null, "ωB97M-V": 1.9}, "spread_in_decades": 1.8}, {"celsius": 400, "log10_per_second": {"r²SCAN+rVV10": 4.6, "HSE06-D3(BJ)": 4.3, "rev-vdW-DF2": 4.8, "RPBE": null, "ωB97M-V": 3.3}, "spread_in_decades": 1.5}]}]}, "notes": ["Where two minima follow each other on the path, the saddle between them wasn't located. They can differ in conformation or in bonding."], "states": {"about": "All of these are r²SCAN+rVV10's, unless a key names another method. An atom's number is its place in the cell, and a bonded neighbour is any atom within about 1.3 times the sum of the covalent radii, which at a saddle can be a mere contact. Energies count from the surface before the step, with any arriving gas far away. An imaginary wavenumber is from DFT's curvature along a direction that the optimiser's model gave, so its size is a lower limit. Stiff vibrations are the harmonic ones above 1300 cm⁻¹, of the atoms around the reacting bonds alone. A slab's gap and edges are those of the whole thin slab at its k-points, surface states and underside included, so they aren't the material's own. Where a molecule has no bound empty level, its LUMO is a state of its box. The dipole is the whole cell's, and is positive where its positive end is on top.", "in_order": [{"state": "the surface before the step", "is": "a minimum", "lengths_Å": {"H101–C107": 4.88, "O66–H101": 0.97, "Zn105–C107": 1.93}, "bonded_neighbours_Å": {"O66": "H101 0.97, Ga81 1.78", "H101": "O66 0.97", "Zn105": "O82 1.87, O69 2.12, C107 1.93", "C107": "H111 1.09, H112 1.09, C106 1.53, Zn105 1.93"}, "bader_charges_e": {"O66": -1.23, "H101": 0.59, "Zn105": 1.01, "C107": -0.27}, "gap_eV": {"r²SCAN+rVV10": 1.89, "HSE06-D3(BJ)": 2.96}, "band_edges_from_the_vacuum_eV": {"r²SCAN+rVV10": {"highest_filled": -5.97, "lowest_empty": -4.08}, "HSE06-D3(BJ)": {"highest_filled": -6.74, "lowest_empty": -3.78}}, "dipole_e_Å": -0.39}, {"state": "the arriving gas", "is": "a molecule of H₂O", "lengths_Å": {"O113–H114": 0.96}, "stiff_vibrations_per_cm": [1642, 3811, 3913], "bonded_neighbours_Å": {"O113": "H114 0.96, H115 0.96", "H114": "O113 0.96"}, "bader_charges_e": {"O113": -1.13, "H114": 0.57}, "homo_lumo_gap_eV": {"r²SCAN+rVV10": 7.22, "HSE06-D3(BJ)": 7.97}}, {"state": "the adsorbed complex", "is": "a minimum off the path, the lowest that was found with the gas whole, which may lie at another site", "energy_eV": -1.03, "lengths_Å": {"O113–H114": 1.0, "O113–Ga65": 2.22, "H114–O66": 1.64}, "bonded_neighbours_Å": {"Ga65": "O53 1.85, O76 1.89, O54 1.90, O77 1.94, O113 2.22", "O66": "H101 0.97, Ga81 1.80", "O113": "H115 0.97, H114 1.00, Ga65 2.22", "H114": "O113 1.00"}, "bader_charges_e": {"Ga65": 1.99, "O66": -1.25, "O113": -1.25, "H114": 0.65, "sum over the atoms from the gas": 0.0}, "gap_eV": {"r²SCAN+rVV10": 1.86, "HSE06-D3(BJ)": 3.0}, "dipole_e_Å": -0.32, "other_bonds_since_the_reactants": "Ga65–O113 formed"}, {"state": "the path's start", "is": "a minimum", "energy_eV": -0.91, "lengths_Å": {"Zn105–O113": 4.22, "H114–O66": 1.66, "H101–C107": 4.57, "O113–H114": 0.99, "O66–H101": 0.96, "Zn105–C107": 1.93}, "other_bonds_since_the_reactants": "Ga70–O113 formed"}, {"state": "saddle 1", "is": "a saddle", "energy_eV": -0.38, "lengths_Å": {"Zn105–O113": 2.34, "H114–O66": 1.01, "H101–C107": 4.26, "O113–H114": 1.71, "O66–H101": 0.99, "Zn105–C107": 1.94}, "angles_deg": {"H114–O113–Zn105": 102, "C107–Zn105–O113": 103, "O113–H114–O66": 138, "H101–O66–H114": 119, "O66–H101–C107": 82, "Zn105–C107–H101": 74}, "imaginary_wavenumber_per_cm": 92, "bonded_neighbours_Å": {"O66": "H101 0.99, H114 1.01, Ga81 1.90", "H101": "O66 0.99", "Zn105": "O82 1.89, O69 2.23, C107 1.94", "C107": "H111 1.09, H112 1.09, C106 1.53, Zn105 1.94", "O113": "H115 0.96, Ga70 2.01", "H114": "O66 1.01"}, "bader_charges_e": {"O66": -1.26, "H101": 0.67, "Zn105": 1.06, "C107": -0.27, "O113": -1.26, "H114": 0.66}, "gap_eV": {"r²SCAN+rVV10": 1.91, "HSE06-D3(BJ)": 3.03}, "dipole_e_Å": 0.01, "other_bonds_since_the_reactants": "Ga70–O113 formed"}, {"state": "intermediate 1", "is": "a minimum", "energy_eV": -0.81, "lengths_Å": {"Zn105–O113": 3.43, "H114–O66": 0.97, "H101–C107": 4.99, "O113–H114": 3.03, "O66–H101": 1.02, "Zn105–C107": 1.93}, "other_bonds_since_the_reactants": "Ga70–O113 and Ga81–O113 formed"}, {"state": "intermediate 2", "is": "a minimum", "energy_eV": -0.78, "lengths_Å": {"Zn105–O113": 3.28, "H114–O66": 1.02, "H101–C107": 2.86, "O113–H114": 3.63, "O66–H101": 0.96, "Zn105–C107": 1.93}, "other_bonds_since_the_reactants": "Ga70–O113 and Ga81–O113 formed"}, {"state": "saddle 2", "is": "a saddle", "energy_eV": 0.22, "lengths_Å": {"Zn105–O113": 2.01, "H114–O66": 0.99, "H101–C107": 1.48, "O113–H114": 3.83, "O66–H101": 1.22, "Zn105–C107": 2.08}, "angles_deg": {"H114–O113–Zn105": 72, "C107–Zn105–O113": 105, "O113–H114–O66": 1, "H101–O66–H114": 113, "O66–H101–C107": 168, "Zn105–C107–H101": 70}, "imaginary_wavenumber_per_cm": 1072, "bonded_neighbours_Å": {"O66": "H114 0.99, H101 1.22, Ga81 1.88", "H101": "O66 1.22", "Zn105": "O82 1.90, O113 2.01, O69 2.21, C107 2.08", "C107": "H111 1.10, H112 1.11, C106 1.53, Zn105 2.08", "O113": "H115 0.96, Ga70 1.96, Zn105 2.01", "H114": "O66 0.99"}, "bader_charges_e": {"O66": -1.23, "H101": 0.49, "Zn105": 1.23, "C107": -0.4, "O113": -1.25, "H114": 0.64}, "gap_eV": {"r²SCAN+rVV10": 1.92, "HSE06-D3(BJ)": 3.05}, "dipole_e_Å": 0.26, "other_bonds_since_the_reactants": "Ga70–O113 formed"}, {"state": "the path's end", "is": "a minimum", "energy_eV": -0.82, "lengths_Å": {"Zn105–O113": 1.91, "H114–O66": 0.97, "H101–C107": 1.1, "O113–H114": 3.7, "O66–H101": 2.81, "Zn105–C107": 2.5}, "bonded_neighbours_Å": {"O66": "H114 0.97, Ga81 1.80", "H101": "C107 1.10", "Zn105": "O82 1.88, O113 1.91, O69 2.05", "C107": "H111 1.09, H101 1.10, H112 1.11, C106 1.52", "O113": "H115 0.97, Zn105 1.91, Ga70 2.05", "H114": "O66 0.97"}, "bader_charges_e": {"O66": -1.25, "H101": 0.01, "Zn105": 1.29, "C107": 0.0, "O113": -1.25, "H114": 0.6}, "gap_eV": {"r²SCAN+rVV10": 1.92, "HSE06-D3(BJ)": 3.05}, "dipole_e_Å": 0.39, "other_bonds_since_the_reactants": "Ga70–O113 formed"}, {"state": "the surface after the step", "is": "a minimum", "lengths_Å": {"Zn105–O113": 1.88, "H114–O66": 0.97, "O113–H114": 3.66}, "stiff_vibrations_per_cm": [3625, 3718], "bonded_neighbours_Å": {"O66": "H114 0.97, Ga81 1.80", "Zn105": "O82 1.87, O113 1.88, O69 2.01", "O113": "H115 0.97, Zn105 1.88, Ga70 2.09", "H114": "O66 0.97"}, "bader_charges_e": {"O66": -1.25, "Zn105": 1.28, "O113": -1.24, "H114": 0.6}, "gap_eV": {"r²SCAN+rVV10": 1.88, "HSE06-D3(BJ)": 3.01}, "band_edges_from_the_vacuum_eV": {"r²SCAN+rVV10": {"highest_filled": -5.31, "lowest_empty": -3.43}, "HSE06-D3(BJ)": {"highest_filled": -6.05, "lowest_empty": -3.04}}, "dipole_e_Å": 0.08, "other_bonds_since_the_reactants": "Ga70–O113 formed"}, {"state": "the leaving gas", "is": "a molecule of C₂H₆", "lengths_Å": {"H101–C107": 1.09}, "bonded_neighbours_Å": {"H101": "C107 1.09", "C107": "H111 1.09, H101 1.09, H112 1.09, C106 1.52"}, "bader_charges_e": {"H101": -0.02, "C107": 0.06}, "homo_lumo_gap_eV": {"r²SCAN+rVV10": 8.36, "HSE06-D3(BJ)": 8.75}}]}, "structures": {"about": "Positions in Å of the reacting groups and the atoms that hold them, with the vacuum along +z. The slab is periodic in its plane, so two bonded atoms may be printed a cell apart. The minima and saddles are r²SCAN+rVV10's.", "the path's start": "O66 7.43 5.68 17.73; O69 10.40 6.69 16.99; Ga70 8.44 3.36 15.17; Ga81 8.58 6.40 16.53; O82 11.72 4.35 17.09; H101 6.84 6.29 18.17; Zn105 11.19 5.44 18.51; C106 10.18 7.48 20.24; C107 10.89 6.12 20.29; H108 9.98 7.86 21.25; H109 10.78 8.23 19.72; H110 9.22 7.41 19.72; H111 10.30 5.40 20.85; H112 11.84 6.21 20.82; O113 7.88 3.14 17.24; H114 7.63 4.04 17.60; H115 7.03 2.74 17.02", "saddle 1": "O66 6.87 6.07 16.77; O69 10.09 6.58 16.85; Ga70 8.43 3.35 15.22; Ga81 8.51 6.39 15.85; O82 11.51 4.26 17.07; H101 6.63 6.88 17.28; Zn105 10.15 4.84 18.25; C106 8.16 6.07 19.97; C107 9.45 5.24 20.01; H108 7.83 6.39 20.97; H109 8.27 6.97 19.37; H110 7.33 5.49 19.55; H111 9.28 4.32 20.58; H112 10.22 5.79 20.56; O113 8.28 3.97 17.13; H114 7.14 5.25 17.27; H115 7.95 3.25 17.68", "saddle 2": "O66 7.35 6.27 17.49; O69 10.19 6.59 16.83; Ga70 8.45 3.32 15.20; Ga81 8.48 6.37 16.00; O82 11.42 4.23 17.12; H101 8.10 5.91 18.37; Zn105 9.83 4.76 18.01; C106 9.17 7.15 19.97; C107 8.87 5.68 19.62; H108 10.11 7.47 19.53; H109 8.39 7.81 19.57; H110 9.22 7.32 21.04; H111 7.94 5.33 20.08; H112 9.62 5.05 20.13; O113 8.40 3.65 17.14; H114 7.00 7.18 17.63; H115 7.50 3.71 17.47", "the path's end": "O66 6.90 6.01 17.04; O69 10.01 6.53 16.92; Ga70 8.44 3.31 15.22; Ga81 8.32 6.35 15.98; O82 11.53 4.28 17.07; H101 8.52 5.57 19.30; Zn105 9.85 4.69 17.80; C106 9.68 7.13 20.25; C107 9.32 5.66 20.04; H108 10.05 7.57 19.33; H109 8.80 7.69 20.56; H110 10.44 7.24 21.02; H111 8.95 5.17 20.94; H112 10.23 5.09 19.77; O113 8.34 3.66 17.23; H114 6.47 6.85 17.25; H115 7.50 4.11 17.42"}, "notes_on_the_results": {"doubts": ["In the adsorbed complex, from which the barrier counts, the gas is bonded to Ga65 and not to the reacting site. By the saddle that hold has given way to Ga70–O113, and the value includes that change."]}, "run_times": ["search for the lowest product with the learned potential PET-MAD and D3(BJ), 2 runs (115 to 120 atoms): 359 to 567 s each on 16 vCPUs (AMD EPYC).", "first guesses at the step's saddles with the learned potential PET-MAD and D3(BJ), 2 runs (115 to 120 atoms): 360 to 444 s each on 16 vCPUs (AMD EPYC, Intel Xeon).", "relaxations with a learned potential, and not DFT, 3 runs (107 to 115 atoms): 41 to 50 s each on one shared H100.", "checks of the proposed structures with the learned potential PET-MAD and D3(BJ), 3 runs (115 to 120 atoms): 49 to 208 s each on 8 vCPUs (AMD EPYC, Intel Xeon).", "r²SCAN+rVV10 relaxation in our DFT code, with the learned potential PET-MAD choosing the steps, 15 runs (105 to 115 atoms): 41 to 352 s each on 16 vCPUs (AMD EPYC, Intel Xeon).", "r²SCAN+rVV10 single point in our DFT code, with a search for lower electronic states, 21 runs (105 to 115 atoms): 64 to 242 s each on 16 vCPUs (AMD EPYC, AMD EPYC 9755, Intel Xeon).", "r²SCAN+rVV10 relaxation of a molecule in our DFT code, with the learned potential PET-MAD choosing the steps, 4 runs (3 to 15 atoms): 12 to 30 s each on 8 vCPUs (AMD EPYC).", "r²SCAN+rVV10 single point of a molecule in our DFT code, with a search for lower electronic states, 4 runs (3 to 15 atoms): 15 to 37 s each on 8 vCPUs (AMD EPYC).", "search for the step's paths with the learned potential PET-MAD and D3(BJ) (115 atoms): 5,212 s on 16 vCPUs (AMD EPYC).", "searches for saddles and their ends with a learned potential, and not DFT, 3 runs (115 atoms): 30 to 318 s each on one shared H100.", "turning groups about their bonds, with no energies: 3 s on 4 vCPUs (Intel Xeon).", "r²SCAN+rVV10 search for saddles and their ends in our DFT code, with the learned potential PET-MAD choosing the steps (115 atoms): 2,847 s on 16 vCPUs (Intel Xeon).", "rev-vdW-DF2 single point in our DFT code, with a search for lower electronic states, 2 runs (107 to 112 atoms): 52 to 54 s each on 16 vCPUs (AMD EPYC, Intel Xeon).", "RPBE single point in our DFT code, with a search for lower electronic states, 2 runs (107 to 112 atoms): 42 to 59 s each on 16 vCPUs (Intel Xeon).", "HSE06-D3(BJ) single point in our DFT code, with a search for lower electronic states (107 atoms): 15 s on one H100.", "ωB97M-V single point in our DFT code, with a search for lower electronic states (107 atoms): 24 s on one H100.", "rev-vdW-DF2 single point of a molecule in our DFT code, with a search for lower electronic states, 2 runs (3 to 8 atoms): 11 to 22 s each on 8 vCPUs (AMD EPYC).", "RPBE single point of a molecule in our DFT code, with a search for lower electronic states, 2 runs (3 to 8 atoms): 6 to 11 s each on 8 vCPUs (AMD EPYC).", "HSE06-D3(BJ) single point of a molecule in our DFT code, with a search for lower electronic states, 2 runs (3 to 8 atoms): 12 to 21 s each on 8 vCPUs (AMD EPYC).", "ωB97M-V single point of a molecule in our DFT code, with a search for lower electronic states, 2 runs (3 to 8 atoms): 34 to 56 s each on 8 vCPUs (AMD EPYC).", "HSE06-D3(BJ) single point in our DFT code, with a search for lower electronic states (112 atoms): 410 s on 16 vCPUs (Intel Xeon).", "ωB97M-V single point in our DFT code, with a search for lower electronic states (112 atoms): 644 s on 16 vCPUs (AMD EPYC).", "rev-vdW-DF2 single points on 5 structures in our DFT code, with a search for lower electronic states (115 atoms): 541 s on 16 vCPUs (Intel Xeon).", "RPBE single points on 5 structures in our DFT code, with a search for lower electronic states (115 atoms): 313 s on 16 vCPUs (Intel Xeon).", "HSE06-D3(BJ) single points on 5 structures in our DFT code, with a search for lower electronic states (115 atoms): 71 s on one H100.", "ωB97M-V single points on 5 structures in our DFT code, with a search for lower electronic states (115 atoms): 121 s on one H100.", "r²SCAN+rVV10 force constants by finite differences in our DFT code, 6 runs (107 to 115 atoms): 546 to 1,122 s each on 16 vCPUs (AMD EPYC, Intel Xeon).", "r²SCAN+rVV10 force constants by finite differences in our DFT code, 2 runs (3 to 8 atoms): 35 to 157 s each on 8 vCPUs (AMD EPYC)."]}